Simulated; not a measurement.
{"formula": "Y3Sc3CoIn2", "space_group": "P-62m", "property": "a calculation that gave no result", "of": {"calculation": "a calculation of field gradients", "settings": {"element": "In", "spin_orbit": false}}, "method": {"name": "a calculation of field gradients, for the crystal as relaxed in r²SCAN", "program": "dft"}, "notes": ["The remaining notes are on the crystal's structure and ground state.", "r²SCAN puts the magnetic metals Cr, Fe and Co too low in energy beside many of their compounds, so one that has been made can seem unstable, most of all where that element is among its competing phases.", "r²SCAN can give a metal moments that are too large, or that the real one lacks, and can choose the wrong order."], "structure": {"cell": {"a": 8.333, "c": 3.735}, "sites": [["Y", "3f", 0.3936, 0, 0], ["Sc", "3g", 0.7728, 0, 0.5], ["Co", "1a", 0, 0, 0], ["In", "2d", "1/3", "2/3", 0.5]], "relaxed_in": "r²SCAN", "starting_structure": "a calculated one from the Alexandria database"}, "ground_state": {"method": "r²SCAN", "program": "dft", "energy_above_hull_meV_per_atom": 32, "magnetic_order": "ferromagnetic"}, "notes_on_the_results": {"notes": ["The electrons settled in another state when they were calculated again."]}, "run_times": {"this_calculation": ["r²SCAN single point with electric field gradients, 3 runs (9 atoms, 2,200 k-points, spin-polarised): 3.1 to 5.3 min each on 16 vCPUs (AMD EPYC), summing to 12 min."]}}